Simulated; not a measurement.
{"formula": "CsCeS3", "space_group": "C2/m", "property": "relaxed structure and formation energy", "method": {"name": "r²SCAN+rVV10", "program": "dft", "known_error": "On compounds with a large volume per atom in our tests, it missed measured formation enthalpies by 0.06 eV per atom and volumes by 1.7% on average. Its competing phases and elements may have used any of our builds. Put on one zero, their energies agreed within 0.13 meV per atom in nine of ten, but about one magnetic run in fifty ended in another state."}, "notes": ["A learned potential took the relaxation's first steps, and DFT finished it. No distortion of lower symmetry was looked for, except any that an order of spins or orbitals brings, so the crystal may be unstable against one.", "The hull is built from a list of measured and predicted phases of these elements, in the same method. Most of those were relaxed by a learned potential and then loosely by DFT, which in a few left the potential's cell as it was.", "A label such as S1 counts that element's sites, in the structure's order.", "The formation energy is relative to bcc Cs, fcc Ce and orthorhombic S₈.", "Our list of phases has no other structure of this formula, so none was compared.", "r²SCAN leaves the 4f electron of trivalent Ce at the Fermi level, which can make an insulator a metal. A partly filled 4f shell has several states in r²SCAN, and a calculation can end in one that is up to 0.1 eV per atom above the lowest."], "caution": "Some of these results are doubtful; see the notes after them.", "structure": {"cell": {"a": 17.676, "b": 4.151, "c": 9.886, "beta": 124.04}, "sites": [["Cs", "4i", 0.0973, 0, 0.2551], ["Ce", "4i", 0.3278, 0, 0.2232], ["S", "4i", 0.1504, 0, 0.9414], ["S", "4i", 0.2263, 0, 0.6758], ["S", "4i", 0.4809, 0, 0.5805]], "relaxed_in": "r²SCAN+rVV10", "before_relaxation": {"source": "a calculated one from the Alexandria database", "space_group": "C2/m", "cell": {"a": 17.848, "b": 4.222, "c": 10.182, "beta": 124.72}, "sites": [["Cs", "4i", 0.1011, 0, 0.2688], ["Ce", "4i", 0.3262, 0, 0.2187], ["S", "4i", 0.1508, 0, 0.9375], ["S", "4i", 0.2272, 0, 0.6843], ["S", "4i", 0.4828, 0, 0.5803]]}}, "values": {"formation_energy_eV_per_atom": -1.677, "energy_above_hull_meV_per_atom": 84, "cohesive_energy_eV_per_atom": 4.55, "band_gap_eV": 0.58, "gap_is_direct": false, "least_direct_gap_eV": 0.6, "density_g_per_cm3": 4.08, "volume_Å3_per_atom": 30.05, "magnetic_order": "none", "dimensions_of_bonding": 3, "is_polar": false, "nearest_neighbours_Å": {"S–S": 2.05, "Ce–S": 2.7, "Cs–S": 3.37}, "neighbours": {"Cs": "7 S at 3.37 to 3.71 Å", "Ce": "7 S at 2.70 to 3.02 Å", "S1": "3 Ce (2 at 2.79 and 1 at 2.80 Å) and 2 Cs at 3.66 and 3.71 Å", "S2": "2 Ce at 2.70 Å (101° apart) and 3 Cs (1 at 3.45 and 2 at 3.48 Å)", "S3": "1 S at 2.05 Å, 2 Ce at 2.80 and 3.02 Å and 2 Cs at 3.37 Å"}, "lowest_mixture_of_other_formulas": [{"formula": "CsCe2S6", "space_group": "Amm2", "share_of_atoms": 0.514, "formation_energy_eV_per_atom": -1.72, "structure_is_by_analogy": true}, {"formula": "CsCeS2", "space_group": "P6_3/mmc", "share_of_atoms": 0.343, "formation_energy_eV_per_atom": -2.132, "structure_is_by_analogy": true}, {"formula": "Cs2S3", "space_group": "Cmc2_1", "share_of_atoms": 0.143, "formation_energy_eV_per_atom": -1.021, "structure_is_from": "the Materials Project"}], "energy_above_that_mixture_meV_per_atom": 84}, "notes_on_the_results": {"notes": ["With a gap as narrow as this crystal's, r²SCAN+rVV10 can put the wrong valley lowest, as it does in Ge.", "Through its 7 S, Ce shares edges with 5 Ce. That count leaves out Cs.", "No moments survive from a start with parallel spins.", "The band gap is indirect, from the zone-boundary point k = (1, 0, 0) to a point near k = (0.99, 0.28, −0.49). The least direct gap lies at the zone-boundary point k = (1, 0, −0.5). Here k is in the reciprocal axes of the conventional cell.", "At its size, the gap in r²SCAN+rVV10 is typically 20 to 40% too narrow, by our tests, and can be under half the real one.", "Its Ce comes out tetravalent, with no moment, which is doubtful in a compound without N, O, F or Cl: in our tests Ce was trivalent in all 30 such compounds that had a gap and a measured structure, though most of their formulas ask for that. So the real crystal, if it exists, may have moments on Ce, and then a narrower gap or none, whatever the method's usual error."]}, "run_times": {"relaxation_and_ground_state": ["The learned potential PET-MAD, first guess at the structure, which DFT may not use (10 atoms): 19 s on 4 vCPUs (Intel Xeon).", "r²SCAN+rVV10 single point (10 atoms, 40 k-points, spin-polarised): 13 s on 4 vCPUs (Intel Xeon).", "r²SCAN+rVV10 single point, 2 runs (10 atoms): 6 s (192 k-points) and 10 s (135 k-points) on 16 vCPUs (Intel Xeon).", "r²SCAN+rVV10 relaxation (10 atoms, 81 k-points, 6 steps): 10 s on 16 vCPUs (Intel Xeon).", "r²SCAN+rVV10 single point with band energies, 2 runs (10 atoms, 96 k-points): 7 s (bands at 149 k-points) and 8 s (bands at 55 k-points) on 16 vCPUs.", "Together these used 13 vCPU-minutes."]}}